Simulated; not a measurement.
{"formula": "IrTeSe", "space_group": "P3m1", "property": "Bader charges", "method": {"name": "r²SCAN+rVV10, with Bader's analysis of the density", "program": "our DFT code", "known_error": "In our tests on over 100 crystals, our DFT code's and VASP's mean charges of an element differed by 0.01 e in the median, and by about 0.3 e at most, in perchlorates, where our DFT code's match a calculation with all the electrons."}, "notes": ["A Bader charge is not an oxidation state: in a salt it's usually smaller, and in an alloy it also counts how the atoms share the space.", "Our own script averages the atoms' charges, and gives any maximum of the density on a bond between two like atoms of a non-metal or metalloid to those atoms.", "Electrons between the atoms, as in an electride, count as an atom's unless the density has a maximum there.", "The values leave out spin–orbit coupling."], "structure": {"cell": {"a": 3.811, "c": 5.243}, "sites": [["Ir", "1a", 0, 0, 0], ["Te", "1b", "1/3", "2/3", 0.2719], ["Se", "1c", "2/3", "1/3", 0.7625]], "relaxed_in": "r²SCAN+rVV10", "starting_structure": "a calculated one from the Alexandria database"}, "values": {"mean_charges_e": {"Ir": -0.11, "Te": 0.32, "Se": -0.22}, "mean_basin_volumes_Å3": {"Ir": 18.9, "Te": 25.1, "Se": 22.0}}, "ground_state": {"method": "r²SCAN+rVV10", "program": "our DFT code", "energy_above_hull_meV_per_atom": 96, "magnetic_order": "none"}, "repeats": [{"of": "Bader's analysis", "report": ["The program critic2 divided VASP's r²SCAN+rVV10 density of our DFT code's structure among the atoms by Bader's method.", "Bader charges, in e, as each element's mean: Ir −0.13, Te +0.34 and Se −0.21."]}], "run_times": {"this_property": ["Our DFT code, r²SCAN+rVV10 single point with Bader charges (3 atoms, 3,900 k-points): 14 s on 4 vCPUs (AMD EPYC)."]}}